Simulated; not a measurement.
{"material": "amorphous Zr₀.₈Y₀.₂O₁.₉ on Ge", "family": "amorphous insulators on silicon, germanium and other cubic channels", "design": {"channel": "Ge", "host": "Zr", "guest": "Y", "share": 0.2, "nitrogen": 0}, "what": "one periodic stack of amorphous Zr₀.₈Y₀.₂O₁.₉ and Ge(001), with two interfaces", "formula": "Y8Zr32Ge88O92", "method": "A stack is periodic, with two abrupt interfaces on Ge(001), and has no native oxide, interlayer, hydrogen or fixed charge. The insulator has just enough extra anions to take the electrons of the faces' cut bonds. The insulator was melted and quenched between the faces by the learned potential PET-MAD, with every mass set to 25 u, under restraints that keep the channel whole, its back bonds free of anions, the anions apart and the film unpolarised. Then r²SCAN relaxed it for up to about eight steps at one k-point, with the channel's inner planes held, and lined up the two sides by the potentials at their atoms. The insulator's edges are medians over 6 cells of the glass alone, which PET-MAD quenched and r²SCAN relaxed. They are from PBE0 with 1/ε∞ of exact exchange, in one snapshot of PET-MAD's zero-point and 300 K vibrations. The channel's edges are HSE06's at r²SCAN's lattice, with the valence edge raised as spin–orbit coupling raises r²SCAN's. The code is our DFT code, but for the channel's lattice and spin–orbit shift and the glass's ε∞, which are VASP's.", "check_against_measurements": {"summary": "This method failed its check, against internal photoemission from one group on 12 channels and photoemission from seven groups on silicon. Between channels, a change in the insulator's conduction edge over the channel's valence edge was 0.68 eV off (root mean square), where 0.5 was allowed and predicting no change gives 0.70. A change of insulator was 0.69 eV off for electrons, against 0.64, and 0.87 for holes, against 0.92. Without silica, both were about twice as far off as predicting no change. Against internal photoemission, the conduction edges of insulators other than silica lay 0.5 eV too low on silicon, on average, and 0.5 eV too high on germanium. Barriers for holes were 0.7 eV too high on average, and Al₂O₃'s and HfO₂'s on silicon 0.9 to 2.3 eV too high. Nine of the alloy channels weren't compared, SiGe among them. The channel's gap, which the barrier for electrons subtracts, is unchecked, as are the density, the permittivity and the bonds.", "properties": {}}, "caveats": ["The potential feels no long-range field, and it sets where the ions near the interface end up, and so the interface's dipole. Melting eight pairs again in r²SCAN moved their mean barriers by up to 0.7 eV, and the standard errors leave that out.", "A stack has a gap if r²SCAN gives it over 0.3 eV at its one k-point. The others are averaged in, and the mean is unsound if they are the majority.", "By our own rule, a cell is partly crystallised if its cations' strongest Bragg peak is over half a perfect crystal's. Glassy ones have 0.15 to 0.4 of it, and some lie between.", "The hybrid's gaps of these glasses can miss those of real films by about 2 eV either way. Silica's is 9.9 eV against a measured 8.9 (Afanas'ev and Stesmans, 2000)."], "this_stack": {"electron_barrier_ev": 2.223, "hole_barrier_ev": 2.752, "r2scan_gap_at_one_k_point_ev": 0.802}, "mean_of_all_stacks": {"electron_barrier_ev": 2.213, "hole_barrier_ev": 2.762, "percent_with_a_gap": 100.0}, "partly_crystallised": false, "strongest_bragg_peak_of_the_cations": 0.368, "mean_atom_of_the_channel_faces": {"bonds_to_insulator_anions": 2.0, "bonds_to_insulator_cations": 0.0, "bonds_along_the_face": 0.0, "share_with_under_four_bonds": 0.0}, "largest_force_left_ev_angstrom": 0.034, "quench_ps": 13.8, "structure_from_learned_potential": {"lattice_angstrom": [[11.361, 0.0, 0.0], [0.0, 11.361, 0.0], [0.0, 0.0, 30.558]], "sites_fractional": [["Ge", 0.9929, 0.987, 0.469], ["Ge", 0.2441, 0.2464, 0.4574], ["Ge", 0.9858, 0.4867, 0.4644], ["Ge", 0.2737, 0.7771, 0.464], ["Ge", 0.4943, 0.9915, 0.4554], ["Ge", 0.7759, 0.2763, 0.4731], ["Ge", 0.4981, 0.5056, 0.485], ["Ge", 0.7723, 0.7772, 0.4661], ["Ge", 0.126, 0.3852, 0.4161], ["Ge", 0.3785, 0.1309, 0.413], ["Ge", 0.125, 0.8793, 0.4191], ["Ge", 0.3903, 0.6266, 0.4249], ["Ge", 0.6135, 0.3743, 0.4284], ["Ge", 0.8815, 0.1325, 0.4235], ["Ge", 0.6387, 0.8764, 0.4152], ["Ge", 0.8717, 0.6277, 0.4205], ["Ge", 0.0026, 0.2517, 0.3727], ["Ge", 0.2492, 0.0004, 0.3713], ["Ge", 0.0008, 0.7483, 0.3735], ["Ge", 0.2586, 0.5094, 0.3741], ["Ge", 0.5084, 0.2562, 0.3721], ["Ge", 0.758, 0.0107, 0.3727], ["Ge", 0.5042, 0.7508, 0.3729], ["Ge", 0.7433, 0.4979, 0.3763], ["Ge", 0.125, 0.125, 0.3253], ["Ge", 0.375, 0.375, 0.3253], ["Ge", 0.125, 0.625, 0.3253], ["Ge", 0.375, 0.875, 0.3253], ["Ge", 0.625, 0.125, 0.3253], ["Ge", 0.875, 0.375, 0.3253], ["Ge", 0.625, 0.625, 0.3253], ["Ge", 0.875, 0.875, 0.3253], ["Ge", 0.0, 0.0, 0.2788], ["Ge", 0.25, 0.25, 0.2788], ["Ge", 0.0, 0.5, 0.2788], ["Ge", 0.25, 0.75, 0.2788], ["Ge", 0.5, 0.0, 0.2788], ["Ge", 0.75, 0.25, 0.2788], ["Ge", 0.5, 0.5, 0.2788], ["Ge", 0.75, 0.75, 0.2788], ["Ge", 0.125, 0.375, 0.2324], ["Ge", 0.375, 0.125, 0.2324], ["Ge", 0.125, 0.875, 0.2324], ["Ge", 0.375, 0.625, 0.2324], ["Ge", 0.625, 0.375, 0.2324], ["Ge", 0.875, 0.125, 0.2324], ["Ge", 0.625, 0.875, 0.2324], ["Ge", 0.875, 0.625, 0.2324], ["Ge", 0.0, 0.25, 0.1859], ["Ge", 0.25, 0.0, 0.1859], ["Ge", 0.0, 0.75, 0.1859], ["Ge", 0.25, 0.5, 0.1859], ["Ge", 0.5, 0.25, 0.1859], ["Ge", 0.75, 0.0, 0.1859], ["Ge", 0.5, 0.75, 0.1859], ["Ge", 0.75, 0.5, 0.1859], ["Ge", 0.125, 0.125, 0.1394], ["Ge", 0.375, 0.375, 0.1394], ["Ge", 0.125, 0.625, 0.1394], ["Ge", 0.375, 0.875, 0.1394], ["Ge", 0.625, 0.125, 0.1394], ["Ge", 0.875, 0.375, 0.1394], ["Ge", 0.625, 0.625, 0.1394], ["Ge", 0.875, 0.875, 0.1394], ["Ge", 0.001, 0.9988, 0.0911], ["Ge", 0.2509, 0.2514, 0.0918], ["Ge", 0.0035, 0.4985, 0.0948], ["Ge", 0.2482, 0.7537, 0.0919], ["Ge", 0.5064, 0.9948, 0.093], ["Ge", 0.7526, 0.2501, 0.0925], ["Ge", 0.5011, 0.5018, 0.0918], ["Ge", 0.7522, 0.7505, 0.0901], ["Ge", 0.1295, 0.3845, 0.0468], ["Ge", 0.3785, 0.1197, 0.0492], ["Ge", 0.1207, 0.8737, 0.0426], ["Ge", 0.3872, 0.6396, 0.0471], ["Ge", 0.6332, 0.3812, 0.0463], ["Ge", 0.8841, 0.1318, 0.0457], ["Ge", 0.6317, 0.8783, 0.042], ["Ge", 0.8843, 0.6207, 0.0475], ["Ge", 0.9945, 0.2742, 0.9998], ["Ge", 0.272, 0.9834, 0.0015], ["Ge", 0.0167, 0.7215, 0.9953], ["Ge", 0.2418, 0.5335, 0.0056], ["Ge", 0.5227, 0.2313, 0.0065], ["Ge", 0.7464, 0.0245, 0.9981], ["Ge", 0.4899, 0.7742, 0.9942], ["Ge", 0.7841, 0.4808, 0.0005], ["O", 0.7585, 0.5568, 0.9525], ["O", 0.0331, 0.0042, 0.5253], ["O", 0.6915, 0.7781, 0.6031], ["O", 0.2366, 0.7521, 0.5193], ["Zr", 0.8719, 0.4198, 0.6669], ["O", 0.6361, 0.87, 0.6736], ["Y", 0.1771, 0.1368, 0.6539], ["O", 0.3376, 0.6377, 0.6339], ["O", 0.8841, 0.2411, 0.662], ["O", 0.5369, 0.7325, 0.9429], ["Zr", 0.9006, 0.4955, 0.7868], ["O", 0.8714, 0.8088, 0.683], ["O", 0.8155, 0.0327, 0.6873], ["O", 0.2883, 0.2721, 0.513], ["O", 0.2764, 0.627, 0.8035], ["O", 0.8006, 0.9868, 0.947], ["O", 0.489, 0.9641, 0.7365], ["O", 0.3126, 0.4661, 0.9619], ["O", 0.366, 0.5077, 0.7073], ["Y", 0.8346, 0.2054, 0.8199], ["O", 0.8302, 0.5972, 0.6722], ["O", 0.636, 0.1352, 0.9792], ["O", 0.934, 0.8498, 0.6063], ["O", 0.6015, 0.1496, 0.6733], ["O", 0.409, 0.8508, 0.6537], ["O", 0.6591, 0.6049, 0.8696], ["O", 0.2453, 0.9082, 0.8081], ["O", 0.6925, 0.1268, 0.7693], ["Zr", 0.8072, 0.6523, 0.8997], ["O", 0.2413, 0.3982, 0.7834], ["Zr", 0.0805, 0.2734, 0.7466], ["O", 0.4243, 0.0911, 0.8064], ["Y", 0.942, 0.9954, 0.7386], ["O", 0.5343, 0.5813, 0.7945], ["O", 0.1, 0.0945, 0.7184], ["Zr", 0.0139, 0.4662, 0.5716], ["O", 0.8848, 0.8769, 0.4809], ["O", 0.0576, 0.5349, 0.5118], ["O", 0.8837, 0.9709, 0.8149], ["O", 0.7026, 0.7481, 0.5142], ["O", 0.2404, 0.8319, 0.728], ["Zr", 0.2906, 0.6396, 0.5681], ["O", 0.9599, 0.1439, 0.8724], ["O", 0.0539, 0.7857, 0.8408], ["O", 0.1586, 0.9317, 0.6444], ["O", 0.151, 0.6448, 0.9806], ["O", 0.1498, 0.739, 0.5995], ["Zr", 0.0866, 0.9088, 0.5833], ["O", 0.7479, 0.0644, 0.5966], ["Zr", 0.4948, 0.0096, 0.6704], ["Zr", 0.407, 0.9222, 0.5505], ["Zr", 0.8726, 0.9868, 0.8849], ["O", 0.8782, 0.3891, 0.489], ["O", 0.2553, 0.2183, 0.5933], ["Y", 0.8864, 0.2053, 0.5898], ["O", 0.0489, 0.0912, 0.5995], ["O", 0.6299, 0.5168, 0.5116], ["Zr", 0.5894, 0.1588, 0.909], ["O", 0.1327, 0.6485, 0.681], ["Zr", 0.61, 0.1281, 0.5604], ["O", 0.8072, 0.8163, 0.8721], ["Zr", 0.5961, 0.9777, 0.7854], ["Zr", 0.2245, 0.4838, 0.6599], ["Zr", 0.5952, 0.4576, 0.8347], ["Zr", 0.5391, 0.7331, 0.6335], ["Zr", 0.3305, 0.2484, 0.8185], ["O", 0.521, 0.2705, 0.571], ["O", 0.3772, 0.3965, 0.6347], ["Y", 0.2911, 0.0188, 0.7504], ["O", 0.5384, 0.3065, 0.8755], ["Zr", 0.7442, 0.1907, 0.7058], ["O", 0.3782, 0.8798, 0.9841], ["Zr", 0.1296, 0.7606, 0.8973], ["Zr", 0.1496, 0.4913, 0.8311], ["Zr", 0.3617, 0.3469, 0.5721], ["Zr", 0.1607, 0.7624, 0.7828], ["Zr", 0.9705, 0.6823, 0.6428], ["O", 0.3884, 0.8879, 0.4802], ["O", 0.0435, 0.9479, 0.9064], ["O", 0.8767, 0.3654, 0.9814], ["O", 0.9509, 0.416, 0.7293], ["O", 0.7479, 0.2063, 0.525], ["O", 0.0355, 0.2905, 0.5537], ["O", 0.4358, 0.759, 0.5707], ["O", 0.256, 0.1213, 0.8665], ["O", 0.464, 0.3645, 0.7968], ["O", 0.5119, 0.8801, 0.8344], ["O", 0.5281, 0.0342, 0.5117], ["Y", 0.4893, 0.7122, 0.8753], ["O", 0.1634, 0.3249, 0.6893], ["O", 0.722, 0.1063, 0.8697], ["O", 0.8928, 0.6026, 0.8477], ["O", 0.0637, 0.231, 0.9522], ["O", 0.9682, 0.7289, 0.9397], ["O", 0.4759, 0.2732, 0.9538], ["O", 0.2513, 0.9901, 0.5592], ["O", 0.2054, 0.4817, 0.5875], ["O", 0.5036, 0.0108, 0.5967], ["O", 0.7219, 0.8533, 0.7666], ["O", 0.8543, 0.3978, 0.597], ["Zr", 0.3832, 0.5134, 0.7709], ["O", 0.2636, 0.3564, 0.8688], ["Zr", 0.7332, 0.7283, 0.7144], ["O", 0.3887, 0.5063, 0.5309], ["Zr", 0.3902, 0.3942, 0.9118], ["O", 0.1386, 0.1406, 0.4747], ["O", 0.1515, 0.5934, 0.8845], ["O", 0.7052, 0.3729, 0.6921], ["O", 0.5857, 0.6462, 0.6921], ["O", 0.7583, 0.3931, 0.8142], ["Zr", 0.3591, 0.9696, 0.8573], ["Y", 0.7246, 0.6133, 0.5632], ["Y", 0.5395, 0.4629, 0.6673], ["O", 0.2255, 0.0467, 0.9536], ["O", 0.0014, 0.8214, 0.7604], ["O", 0.9181, 0.6203, 0.5833], ["O", 0.0167, 0.3676, 0.8129], ["O", 0.449, 0.5242, 0.8774], ["O", 0.3424, 0.0841, 0.6836], ["O", 0.0335, 0.4903, 0.6403], ["Zr", 0.7816, 0.9159, 0.635], ["O", 0.9172, 0.1899, 0.7558], ["O", 0.0564, 0.5927, 0.7882], ["Zr", 0.8819, 0.7827, 0.809], ["O", 0.2094, 0.1812, 0.7804], ["Zr", 0.1152, 0.1122, 0.9074], ["O", 0.5807, 0.5664, 0.6105], ["Zr", 0.1494, 0.1562, 0.5427], ["Zr", 0.2439, 0.7851, 0.6639], ["O", 0.8146, 0.6458, 0.7659], ["O", 0.3019, 0.8146, 0.8884], ["O", 0.4751, 0.043, 0.902]]}, "structure_after_r2scan": {"lattice_angstrom": [[11.361, 0.0, 0.0], [0.0, 11.361, 0.0], [0.0, 0.0, 30.558]], "sites_fractional": [["Ge", 0.9844, 0.9837, 0.4665], ["Ge", 0.2343, 0.2366, 0.4558], ["Ge", 0.9771, 0.4814, 0.463], ["Ge", 0.2673, 0.7718, 0.4596], ["Ge", 0.4856, 0.9854, 0.4543], ["Ge", 0.7646, 0.272, 0.4716], ["Ge", 0.4864, 0.4992, 0.4829], ["Ge", 0.767, 0.7694, 0.4641], ["Ge", 0.1218, 0.3815, 0.4163], ["Ge", 0.3744, 0.1275, 0.4126], ["Ge", 0.119, 0.8777, 0.4181], ["Ge", 0.3866, 0.6245, 0.4231], ["Ge", 0.6051, 0.3705, 0.4279], ["Ge", 0.8749, 0.1311, 0.4233], ["Ge", 0.6337, 0.8742, 0.4154], ["Ge", 0.8679, 0.6233, 0.4189], ["Ge", 0.9991, 0.2484, 0.3722], ["Ge", 0.2458, 0.997, 0.3705], ["Ge", 0.9977, 0.7457, 0.3723], ["Ge", 0.2553, 0.5053, 0.3732], ["Ge", 0.5046, 0.2526, 0.371], ["Ge", 0.7546, 0.0082, 0.3722], ["Ge", 0.5021, 0.7493, 0.3718], ["Ge", 0.7393, 0.494, 0.3751], ["Ge", 0.125, 0.125, 0.3253], ["Ge", 0.375, 0.375, 0.3253], ["Ge", 0.125, 0.625, 0.3253], ["Ge", 0.375, 0.875, 0.3253], ["Ge", 0.625, 0.125, 0.3253], ["Ge", 0.875, 0.375, 0.3253], ["Ge", 0.625, 0.625, 0.3253], ["Ge", 0.875, 0.875, 0.3253], ["Ge", 0.0, 0.0, 0.2788], ["Ge", 0.25, 0.25, 0.2788], ["Ge", 0.0, 0.5, 0.2788], ["Ge", 0.25, 0.75, 0.2788], ["Ge", 0.5, 0.0, 0.2788], ["Ge", 0.75, 0.25, 0.2788], ["Ge", 0.5, 0.5, 0.2788], ["Ge", 0.75, 0.75, 0.2788], ["Ge", 0.125, 0.375, 0.2324], ["Ge", 0.375, 0.125, 0.2324], ["Ge", 0.125, 0.875, 0.2324], ["Ge", 0.375, 0.625, 0.2324], ["Ge", 0.625, 0.375, 0.2324], ["Ge", 0.875, 0.125, 0.2324], ["Ge", 0.625, 0.875, 0.2324], ["Ge", 0.875, 0.625, 0.2324], ["Ge", 0.0, 0.25, 0.1859], ["Ge", 0.25, 0.0, 0.1859], ["Ge", 0.0, 0.75, 0.1859], ["Ge", 0.25, 0.5, 0.1859], ["Ge", 0.5, 0.25, 0.1859], ["Ge", 0.75, 0.0, 0.1859], ["Ge", 0.5, 0.75, 0.1859], ["Ge", 0.75, 0.5, 0.1859], ["Ge", 0.125, 0.125, 0.1394], ["Ge", 0.375, 0.375, 0.1394], ["Ge", 0.125, 0.625, 0.1394], ["Ge", 0.375, 0.875, 0.1394], ["Ge", 0.625, 0.125, 0.1394], ["Ge", 0.875, 0.375, 0.1394], ["Ge", 0.625, 0.625, 0.1394], ["Ge", 0.875, 0.875, 0.1394], ["Ge", 0.9991, 0.9988, 0.0912], ["Ge", 0.2497, 0.2513, 0.092], ["Ge", 0.0023, 0.4987, 0.0945], ["Ge", 0.2466, 0.7532, 0.092], ["Ge", 0.5025, 0.9967, 0.0926], ["Ge", 0.7503, 0.2504, 0.0927], ["Ge", 0.5001, 0.5015, 0.0922], ["Ge", 0.7499, 0.7512, 0.0908], ["Ge", 0.1256, 0.3807, 0.046], ["Ge", 0.3707, 0.1171, 0.0473], ["Ge", 0.1159, 0.8705, 0.0421], ["Ge", 0.3813, 0.6347, 0.0469], ["Ge", 0.6271, 0.3771, 0.0455], ["Ge", 0.8773, 0.1291, 0.0452], ["Ge", 0.626, 0.8761, 0.0421], ["Ge", 0.8766, 0.6177, 0.0476], ["Ge", 0.9874, 0.271, 0.0002], ["Ge", 0.2657, 0.9771, 0.9998], ["Ge", 0.0096, 0.7155, 0.9958], ["Ge", 0.2358, 0.5305, 0.0046], ["Ge", 0.514, 0.2293, 0.0055], ["Ge", 0.7362, 0.0234, 0.9981], ["Ge", 0.4831, 0.7705, 0.9953], ["Ge", 0.778, 0.476, 0.0006], ["O", 0.7438, 0.5461, 0.9519], ["O", 0.0162, 0.0013, 0.5238], ["O", 0.6752, 0.7658, 0.6015], ["O", 0.2286, 0.7368, 0.5135], ["Zr", 0.8528, 0.4071, 0.665], ["O", 0.616, 0.8597, 0.6716], ["Y", 0.1611, 0.1296, 0.6526], ["O", 0.3192, 0.6278, 0.6321], ["O", 0.8637, 0.2294, 0.6597], ["O", 0.5287, 0.7235, 0.9439], ["Zr", 0.8802, 0.4842, 0.7849], ["O", 0.8487, 0.7971, 0.6825], ["O", 0.7969, 0.0214, 0.6859], ["O", 0.2759, 0.2609, 0.5117], ["O", 0.2561, 0.6149, 0.8019], ["O", 0.788, 0.982, 0.947], ["O", 0.4692, 0.9508, 0.7351], ["O", 0.3047, 0.4678, 0.9593], ["O", 0.341, 0.4969, 0.706], ["Y", 0.8185, 0.1961, 0.8191], ["O", 0.809, 0.5841, 0.6706], ["O", 0.6242, 0.1312, 0.9782], ["O", 0.9181, 0.8405, 0.6065], ["O", 0.5848, 0.1364, 0.6703], ["O", 0.3904, 0.8421, 0.6502], ["O", 0.638, 0.5949, 0.8675], ["O", 0.2279, 0.8953, 0.8068], ["O", 0.6721, 0.1138, 0.7678], ["Zr", 0.7855, 0.6404, 0.8984], ["O", 0.2179, 0.3853, 0.7826], ["Zr", 0.0622, 0.2616, 0.7447], ["O", 0.405, 0.0775, 0.8052], ["Y", 0.9225, 0.985, 0.7376], ["O", 0.5215, 0.5596, 0.7864], ["O", 0.0796, 0.0855, 0.7165], ["Zr", 0.9985, 0.4563, 0.57], ["O", 0.8799, 0.8697, 0.4772], ["O", 0.0439, 0.5289, 0.5114], ["O", 0.8637, 0.96, 0.8142], ["O", 0.7022, 0.7324, 0.5124], ["O", 0.2203, 0.8178, 0.726], ["Zr", 0.2745, 0.6324, 0.5648], ["O", 0.9431, 0.1337, 0.8719], ["O", 0.0351, 0.7734, 0.8401], ["O", 0.1419, 0.9248, 0.6429], ["O", 0.144, 0.6416, 0.98], ["O", 0.1421, 0.7379, 0.5945], ["Zr", 0.0687, 0.9034, 0.5822], ["O", 0.7344, 0.0532, 0.5944], ["Zr", 0.4763, 0.998, 0.669], ["Zr", 0.3913, 0.9139, 0.5489], ["Zr", 0.8541, 0.9775, 0.8843], ["O", 0.8653, 0.3868, 0.4866], ["O", 0.2384, 0.2116, 0.5918], ["Y", 0.8707, 0.1953, 0.5873], ["O", 0.0338, 0.085, 0.598], ["O", 0.6173, 0.5032, 0.5105], ["Zr", 0.5727, 0.1525, 0.908], ["O", 0.1089, 0.6423, 0.6762], ["Zr", 0.596, 0.1199, 0.5596], ["O", 0.7901, 0.8056, 0.8723], ["Zr", 0.5736, 0.968, 0.7849], ["Zr", 0.2064, 0.4742, 0.6573], ["Zr", 0.5758, 0.4472, 0.8313], ["Zr", 0.5219, 0.7222, 0.6314], ["Zr", 0.309, 0.2351, 0.8175], ["O", 0.5051, 0.2618, 0.5696], ["O", 0.3591, 0.387, 0.6332], ["Y", 0.2726, 0.0053, 0.7488], ["O", 0.5203, 0.2989, 0.8739], ["Zr", 0.7243, 0.179, 0.7044], ["O", 0.3724, 0.8742, 0.9825], ["Zr", 0.1097, 0.7491, 0.8974], ["Zr", 0.1274, 0.4788, 0.8305], ["Zr", 0.347, 0.339, 0.5702], ["Zr", 0.142, 0.7508, 0.7819], ["Zr", 0.9477, 0.6716, 0.6426], ["O", 0.3778, 0.883, 0.4779], ["O", 0.0252, 0.938, 0.9052], ["O", 0.8743, 0.3654, 0.9805], ["O", 0.9301, 0.4037, 0.7277], ["O", 0.7338, 0.2, 0.5231], ["O", 0.0187, 0.2818, 0.5506], ["O", 0.4206, 0.7497, 0.568], ["O", 0.2347, 0.1083, 0.8645], ["O", 0.4406, 0.3499, 0.7954], ["O", 0.4914, 0.8674, 0.8347], ["O", 0.5161, 0.0262, 0.5107], ["Y", 0.4697, 0.704, 0.878], ["O", 0.1452, 0.3146, 0.6881], ["O", 0.7052, 0.0984, 0.8692], ["O", 0.8716, 0.5892, 0.8471], ["O", 0.0537, 0.2219, 0.9525], ["O", 0.9573, 0.7202, 0.9406], ["O", 0.4644, 0.2707, 0.9529], ["O", 0.2347, 0.981, 0.5564], ["O", 0.1897, 0.4743, 0.5849], ["O", 0.4873, 0.0023, 0.5947], ["O", 0.6988, 0.8417, 0.766], ["O", 0.8367, 0.3885, 0.5948], ["Zr", 0.3607, 0.5002, 0.7694], ["O", 0.2448, 0.3445, 0.8683], ["Zr", 0.7107, 0.7182, 0.7144], ["O", 0.3744, 0.4957, 0.5274], ["Zr", 0.3742, 0.3877, 0.9095], ["O", 0.1274, 0.1312, 0.4724], ["O", 0.132, 0.5825, 0.8833], ["O", 0.6851, 0.3598, 0.6898], ["O", 0.5644, 0.6371, 0.6903], ["O", 0.7379, 0.3816, 0.8114], ["Zr", 0.3399, 0.9578, 0.8569], ["Y", 0.7099, 0.5992, 0.5623], ["Y", 0.5197, 0.4539, 0.6665], ["O", 0.2144, 0.0324, 0.9509], ["O", 0.9823, 0.8116, 0.7599], ["O", 0.9034, 0.6105, 0.5826], ["O", 0.9937, 0.357, 0.8124], ["O", 0.4268, 0.5163, 0.872], ["O", 0.3248, 0.0741, 0.6826], ["O", 0.0162, 0.474, 0.6389], ["Zr", 0.7633, 0.9051, 0.6337], ["O", 0.8971, 0.1783, 0.7544], ["O", 0.036, 0.5812, 0.7872], ["Zr", 0.8635, 0.7726, 0.8085], ["O", 0.1911, 0.168, 0.7783], ["Zr", 0.0979, 0.1017, 0.9073], ["O", 0.5622, 0.5548, 0.6092], ["Zr", 0.1351, 0.1489, 0.5409], ["Zr", 0.2261, 0.7764, 0.6612], ["O", 0.7975, 0.6366, 0.7648], ["O", 0.2835, 0.8035, 0.8884], ["O", 0.4572, 0.0384, 0.9]]}, "definitions": "The barrier for holes is the channel's valence edge less the insulator's, and that for electrons is the insulator's conduction edge less the channel's. By our own rule, the glass's valence edge passes over one filled level for every 20 anions, which in oxides usually puts it 0.2 to 0.7 eV under the highest, and with nitrogen can put it further. Its conduction edge passes over up to as many empty levels that are spread over fewer than ten atoms.", "run_times": ["r²SCAN and HSE06 on the channel's crystal in our DFT code (8 atoms): 44 s on 16 vCPUs (Intel Xeon).", "melt, quench and vibrations of the glass with PET-MAD, 6 runs (87 atoms): 726 to 2,023 s each on 4 vCPUs (AMD EPYC, Intel Xeon).", "r²SCAN relaxation of the glass in our DFT code, 6 runs (87 atoms): 100 to 357 s each on 16 vCPUs (AMD EPYC, Intel Xeon).", "levels of the glass in our DFT code, once with HSE06 and twice with dielectric-dependent PBE0, 6 runs (87 atoms): 132 to 382 s each on 16 vCPUs (AMD EPYC).", "melt and quench of the insulator on the channel with PET-MAD, 10 runs (220 atoms): 505 to 1,311 s each on 16 vCPUs (AMD EPYC, Intel Xeon).", "r²SCAN relaxation of the stack in our DFT code, 10 runs (220 atoms): 168 to 825 s each on 16 vCPUs (AMD EPYC, Intel Xeon)."]}